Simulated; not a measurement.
{"formula": "Ti3Sn7O20", "space_group": "Cmmm", "property": "orbital make-up of the electronic states", "method": {"name": "r²SCAN, with Löwdin's projections of the states", "program": "our DFT code", "known_error": "In our tests on 61 crystals, our DFT code and VASP agreed within 0.05 eV on a centre and 1 point on a share nine times in ten, but another choice of orbitals often changes a share by 10 to 60% of itself, and typically moves a centre by 0.1 eV, or by 0.3 for an early metal's d and 0.7 for a metal's p."}, "notes": ["Our DFT code projects the states on free atoms' orbitals, made orthogonal by Löwdin's method, and our own script averages over energy, so counts and shares are approximate.", "A shell's centre is the mean energy of the middle 80% of its filled states, over all its element's atoms, and its marks are the means around their 10% and 90% points. Its count includes its share of the bonds, so a formally empty shell has one too.", "What a shell has below the lowest energy that is counted, as in the 2s bands of N, O and F, is left out, so its count can be short.", "Energies are from the valence-band top, and states are counted down to −12 eV, or −17 for Sn 5s. A shell may have gaps between its marks, so its centre is a mean and needn't be a level. Weight in a distant band can pull a mark far out, and the centre too.", "The shares of the highest filled and the lowest empty state are means over any states that are degenerate with them. Those within 0.3 eV can differ, since a flatter band nearby can outweigh that state.", "The rest of the states lies in shells that aren't named, such as most elements' outer s, or in no orbital, as between the atoms. Most metals' empty p shells aren't projected on, so their neighbours' counts and shares take in part of that weight.", "These states are calculated without spin–orbit coupling, which would split Sn 5p.", "The remaining notes are on the crystal's structure and ground state.", "The gap in r²SCAN is typically 20 to 30% too narrow, by our tests."], "structure": {"cell": {"a": 6.657, "b": 6.662, "c": 15.678}, "sites": [["Ti", "2a", 0, 0, 0], ["Ti", "4l", 0, 0.5, 0.2995], ["Sn", "2c", 0.5, 0, 0.5], ["Sn", "4k", 0, 0, 0.1993], ["Sn", "4k", 0, 0, 0.3975], ["Sn", "4l", 0, 0.5, 0.0995], ["O", "4h", 0.1942, 0, 0.5], ["O", "4i", 0, 0.2972, 0], ["O", "8n", 0, 0.3088, 0.2032], ["O", "8n", 0, 0.3092, 0.3955], ["O", "8o", 0.1912, 0, 0.0959], ["O", "8o", 0.2029, 0, 0.2987]], "relaxed_in": "r²SCAN", "starting_structure": "a calculated one from the Materials Project"}, "values": {"filled_shells": {"Ti 3d": {"electrons_per_atom": 1.9, "centre_eV": -3.39, "lower_mark_eV": -5.6, "upper_mark_eV": -1.7}, "Sn 5s": {"electrons_per_atom": 0.6, "centre_eV": -6.72, "lower_mark_eV": -7.6, "upper_mark_eV": -4.6}, "Sn 5p": {"electrons_per_atom": 0.8, "centre_eV": -4.14, "lower_mark_eV": -5.6, "upper_mark_eV": -2.3}, "O 2p": {"electrons_per_atom": 5.0, "centre_eV": -2.59, "lower_mark_eV": -5.6, "upper_mark_eV": -0.8}}, "shares_within_0.3_eV_of_the_valence_band_top_percent": {"O 2p": 99, "the rest": 1}, "shares_within_0.3_eV_of_the_conduction_band_bottom_percent": {"Ti 3d": 81, "Sn 5s": 12, "O 2p": 5, "Sn 5p": 1, "the rest": 2}, "shares_of_the_highest_filled_state_percent": {"O 2p": 100}, "shares_of_the_lowest_empty_state_percent": {"Ti 3d": 83, "Sn 5s": 13, "O 2p": 3, "the rest": 2}}, "ground_state": {"method": "r²SCAN", "program": "our DFT code", "energy_above_hull_meV_per_atom": 30, "magnetic_order": "none"}, "run_times": {"this_property": ["Our DFT code, r²SCAN single point with density of states (30 atoms, 108 k-points, 576-point k-mesh for the density of states): 50 s on 16 vCPUs (AMD EPYC)."]}}